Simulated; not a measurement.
{"material": "amorphous Mg₂Nb₂O₇ on GaAs", "family": "amorphous insulators on silicon, germanium and other cubic channels", "design": {"channel": "GaAs", "host": "Nb", "guest": "Mg", "share": 0.5, "nitrogen": 0}, "what": "one periodic stack of amorphous Mg₂Nb₂O₇ and GaAs(001), with two interfaces", "formula": "Ga48Mg26Nb26As40O103", "method": "A stack is periodic, with two abrupt interfaces on GaAs(001), and has no native oxide, interlayer, hydrogen or fixed charge. Both of the channel's faces end in Ga. The insulator has just enough extra anions to take the electrons of the faces' cut bonds. The insulator was melted and quenched between the faces by the learned potential PET-MAD, with every mass set to 25 u, under restraints that keep the channel whole, its back bonds free of anions, the anions apart and the film unpolarised. Then r²SCAN relaxed it for up to about eight steps at one k-point, with the channel's inner planes held, and lined up the two sides by the potentials at their atoms. The insulator's edges are medians over 6 cells of the glass alone, which PET-MAD quenched and r²SCAN relaxed. They are from PBE0 with 1/ε∞ of exact exchange, in one snapshot of PET-MAD's zero-point and 300 K vibrations. The channel's edges are HSE06's at r²SCAN's lattice, with the valence edge raised as spin–orbit coupling raises r²SCAN's. The code is our DFT code, but for the channel's lattice and spin–orbit shift and the glass's ε∞, which are VASP's.", "check_against_measurements": {"summary": "This method failed its check, against internal photoemission from one group on 12 channels and photoemission from seven groups on silicon. Between channels, a change in the insulator's conduction edge over the channel's valence edge was 0.68 eV off (root mean square), where 0.5 was allowed and predicting no change gives 0.70. A change of insulator was 0.69 eV off for electrons, against 0.64, and 0.87 for holes, against 0.92. Without silica, both were about twice as far off as predicting no change. Against internal photoemission, the conduction edges of insulators other than silica lay 0.5 eV too low on silicon, on average, and 0.5 eV too high on germanium. Barriers for holes were 0.7 eV too high on average, and Al₂O₃'s and HfO₂'s on silicon 0.9 to 2.3 eV too high. Nine of the alloy channels weren't compared, SiGe among them. The channel's gap, which the barrier for electrons subtracts, is unchecked, as are the density, the permittivity and the bonds.", "properties": {}}, "caveats": ["The potential feels no long-range field, and it sets where the ions near the interface end up, and so the interface's dipole. Melting eight pairs again in r²SCAN moved their mean barriers by up to 0.7 eV, and the standard errors leave that out.", "A stack has a gap if r²SCAN gives it over 0.3 eV at its one k-point. The others are averaged in, and the mean is unsound if they are the majority.", "By our own rule, a cell is partly crystallised if its cations' strongest Bragg peak is over half a perfect crystal's. Glassy ones have 0.15 to 0.4 of it, and some lie between.", "The hybrid's gaps of these glasses can miss those of real films by about 2 eV either way. Silica's is 9.9 eV against a measured 8.9 (Afanas'ev and Stesmans, 2000)."], "this_stack": {"electron_barrier_ev": 1.282, "hole_barrier_ev": 3.167, "r2scan_gap_at_one_k_point_ev": 1.727}, "mean_of_all_stacks": {"electron_barrier_ev": 1.038, "hole_barrier_ev": 3.412, "percent_with_a_gap": 100.0}, "partly_crystallised": false, "strongest_bragg_peak_of_the_cations": 0.188, "mean_atom_of_the_channel_faces": {"bonds_to_insulator_anions": 1.875, "bonds_to_insulator_cations": 0.188, "bonds_along_the_face": 0.0, "share_with_under_four_bonds": 0.125}, "largest_force_left_ev_angstrom": 0.349, "quench_ps": 14.1, "structure_from_learned_potential": {"lattice_angstrom": [[11.336, 0.0, 0.0], [0.0, 11.336, 0.0], [0.0, 0.0, 33.475]], "sites_fractional": [["Ga", 0.9892, 0.9848, 0.4249], ["Ga", 0.2664, 0.2647, 0.4169], ["Ga", 0.0197, 0.5273, 0.4254], ["Ga", 0.2369, 0.747, 0.432], ["Ga", 0.5283, 0.0272, 0.4241], ["Ga", 0.7363, 0.2387, 0.4199], ["Ga", 0.4655, 0.4632, 0.4107], ["Ga", 0.7556, 0.7846, 0.4261], ["As", 0.122, 0.3818, 0.3809], ["As", 0.3789, 0.1208, 0.3803], ["As", 0.1288, 0.8733, 0.3838], ["As", 0.3712, 0.6345, 0.3836], ["As", 0.6276, 0.374, 0.3773], ["As", 0.8807, 0.1261, 0.3818], ["As", 0.6246, 0.8835, 0.38], ["As", 0.8704, 0.6323, 0.3859], ["Ga", 0.0014, 0.252, 0.3389], ["Ga", 0.2494, 0.9976, 0.3395], ["Ga", 0.9997, 0.7499, 0.3408], ["Ga", 0.2502, 0.5034, 0.3388], ["Ga", 0.4982, 0.2473, 0.337], ["Ga", 0.7546, 0.0038, 0.3385], ["Ga", 0.5014, 0.7514, 0.3393], ["Ga", 0.7554, 0.5068, 0.3393], ["As", 0.125, 0.125, 0.2963], ["As", 0.375, 0.375, 0.2963], ["As", 0.125, 0.625, 0.2963], ["As", 0.375, 0.875, 0.2963], ["As", 0.625, 0.125, 0.2963], ["As", 0.875, 0.375, 0.2963], ["As", 0.625, 0.625, 0.2963], ["As", 0.875, 0.875, 0.2963], ["Ga", 0.0, 0.0, 0.254], ["Ga", 0.25, 0.25, 0.254], ["Ga", 0.0, 0.5, 0.254], ["Ga", 0.25, 0.75, 0.254], ["Ga", 0.5, 0.0, 0.254], ["Ga", 0.75, 0.25, 0.254], ["Ga", 0.5, 0.5, 0.254], ["Ga", 0.75, 0.75, 0.254], ["As", 0.125, 0.375, 0.2117], ["As", 0.375, 0.125, 0.2117], ["As", 0.125, 0.875, 0.2117], ["As", 0.375, 0.625, 0.2117], ["As", 0.625, 0.375, 0.2117], ["As", 0.875, 0.125, 0.2117], ["As", 0.625, 0.875, 0.2117], ["As", 0.875, 0.625, 0.2117], ["Ga", 0.0, 0.25, 0.1693], ["Ga", 0.25, 0.0, 0.1693], ["Ga", 0.0, 0.75, 0.1693], ["Ga", 0.25, 0.5, 0.1693], ["Ga", 0.5, 0.25, 0.1693], ["Ga", 0.75, 0.0, 0.1693], ["Ga", 0.5, 0.75, 0.1693], ["Ga", 0.75, 0.5, 0.1693], ["As", 0.125, 0.125, 0.127], ["As", 0.375, 0.375, 0.127], ["As", 0.125, 0.625, 0.127], ["As", 0.375, 0.875, 0.127], ["As", 0.625, 0.125, 0.127], ["As", 0.875, 0.375, 0.127], ["As", 0.625, 0.625, 0.127], ["As", 0.875, 0.875, 0.127], ["Ga", 0.9932, 0.0074, 0.0834], ["Ga", 0.2432, 0.2569, 0.0826], ["Ga", 0.0065, 0.496, 0.0852], ["Ga", 0.2514, 0.7476, 0.0835], ["Ga", 0.5018, 0.9986, 0.0853], ["Ga", 0.7526, 0.2492, 0.084], ["Ga", 0.494, 0.5061, 0.0839], ["Ga", 0.7461, 0.7558, 0.0838], ["As", 0.1262, 0.3879, 0.0351], ["As", 0.3723, 0.1259, 0.0441], ["As", 0.1084, 0.8664, 0.0446], ["As", 0.382, 0.6353, 0.0365], ["As", 0.6193, 0.3752, 0.0461], ["As", 0.8753, 0.1344, 0.0362], ["As", 0.6259, 0.8854, 0.0394], ["As", 0.8802, 0.6236, 0.0471], ["Ga", 0.9616, 0.3008, 0.9949], ["Ga", 0.263, 0.9698, 0.0127], ["Ga", 0.0067, 0.7191, 0.9984], ["Ga", 0.2399, 0.5367, 0.9914], ["Ga", 0.5214, 0.2292, 0.0043], ["Ga", 0.7248, 0.0337, 0.9933], ["Ga", 0.478, 0.796, 0.993], ["Ga", 0.7564, 0.495, 0.0091], ["O", 0.7207, 0.2148, 0.8359], ["O", 0.7839, 0.1067, 0.6033], ["O", 0.2612, 0.7191, 0.7134], ["Mg", 0.1232, 0.2389, 0.5974], ["O", 0.3399, 0.7094, 0.9138], ["O", 0.2365, 0.6263, 0.6405], ["Nb", 0.5282, 0.6611, 0.5776], ["Nb", 0.0196, 0.7439, 0.8374], ["Mg", 0.4345, 0.4093, 0.7197], ["Mg", 0.5431, 0.9368, 0.8081], ["Mg", 0.5764, 0.1184, 0.5003], ["O", 0.1372, 0.6258, 0.4463], ["O", 0.5961, 0.3582, 0.7408], ["O", 0.3118, 0.7955, 0.4764], ["O", 0.3177, 0.6295, 0.8349], ["Nb", 0.9334, 0.5047, 0.7245], ["O", 0.7986, 0.4804, 0.7613], ["O", 0.4635, 0.0988, 0.8126], ["O", 0.2268, 0.3721, 0.6221], ["Mg", 0.4892, 0.8127, 0.4868], ["O", 0.5037, 0.9846, 0.6316], ["O", 0.9493, 0.6632, 0.6112], ["O", 0.0378, 0.0908, 0.5615], ["O", 0.9021, 0.783, 0.9633], ["Mg", 0.1546, 0.5349, 0.4957], ["O", 0.2441, 0.0506, 0.7882], ["Mg", 0.465, 0.8217, 0.8977], ["O", 0.4879, 0.2714, 0.517], ["Nb", 0.0116, 0.705, 0.5634], ["Nb", 0.3264, 0.306, 0.5061], ["O", 0.8504, 0.5367, 0.5479], ["O", 0.7362, 0.6782, 0.8904], ["Mg", 0.9107, 0.9276, 0.5], ["O", 0.6598, 0.1896, 0.669], ["O", 0.3572, 0.4489, 0.8714], ["O", 0.4982, 0.9789, 0.4745], ["Nb", 0.8881, 0.1683, 0.5576], ["O", 0.617, 0.5878, 0.7193], ["O", 0.8136, 0.5248, 0.6843], ["O", 0.0361, 0.023, 0.4752], ["O", 0.9647, 0.2645, 0.5153], ["O", 0.4338, 0.3238, 0.9707], ["Nb", 0.2524, 0.5888, 0.8893], ["O", 0.4886, 0.4927, 0.5817], ["O", 0.9687, 0.1149, 0.8066], ["Mg", 0.4104, 0.3811, 0.6171], ["O", 0.6684, 0.7682, 0.5618], ["Mg", 0.0696, 0.4292, 0.8158], ["O", 0.4438, 0.5552, 0.7648], ["O", 0.226, 0.2179, 0.468], ["O", 0.3822, 0.362, 0.441], ["Mg", 0.7049, 0.9535, 0.5707], ["O", 0.6108, 0.1308, 0.9759], ["O", 0.3, 0.4606, 0.51], ["Mg", 0.1034, 0.1541, 0.5054], ["O", 0.8016, 0.394, 0.8866], ["O", 0.3518, 0.9372, 0.8636], ["Nb", 0.9785, 0.3912, 0.9001], ["O", 0.7851, 0.9624, 0.9474], ["O", 0.0855, 0.9293, 0.7113], ["Nb", 0.1862, 0.4834, 0.6601], ["Nb", 0.6355, 0.498, 0.7688], ["Mg", 0.2828, 0.8319, 0.5346], ["O", 0.5823, 0.8292, 0.8552], ["O", 0.1404, 0.7897, 0.7968], ["O", 0.3376, 0.8763, 0.9769], ["O", 0.569, 0.045, 0.5531], ["O", 0.1411, 0.6597, 0.9732], ["O", 0.4741, 0.2514, 0.8896], ["Nb", 0.7926, 0.2385, 0.6426], ["O", 0.243, 0.8939, 0.6477], ["O", 0.6298, 0.1443, 0.4446], ["O", 0.2246, 0.2439, 0.5448], ["Mg", 0.3804, 0.1227, 0.8648], ["O", 0.9257, 0.5449, 0.921], ["O", 0.8049, 0.5611, 0.4754], ["Mg", 0.7262, 0.7804, 0.9467], ["O", 0.0096, 0.5904, 0.8256], ["Nb", 0.4423, 0.3847, 0.9201], ["Nb", 0.6982, 0.7531, 0.8236], ["Nb", 0.0648, 0.1161, 0.8568], ["O", 0.4617, 0.8152, 0.6949], ["O", 0.4278, 0.218, 0.6031], ["Mg", 0.4911, 0.9835, 0.6883], ["Mg", 0.1138, 0.7737, 0.7371], ["Nb", 0.8625, 0.4046, 0.5024], ["O", 0.1354, 0.7146, 0.8814], ["O", 0.6191, 0.5644, 0.529], ["O", 0.6122, 0.7838, 0.7779], ["Mg", 0.6513, 0.2002, 0.7258], ["O", 0.0317, 0.4684, 0.676], ["O", 0.7176, 0.9703, 0.8114], ["Nb", 0.7983, 0.1084, 0.8066], ["O", 0.3106, 0.9848, 0.5664], ["Mg", 0.6347, 0.3379, 0.8622], ["Nb", 0.6488, 0.5163, 0.6666], ["Nb", 0.3915, 0.1121, 0.7619], ["Nb", 0.3761, 0.4868, 0.813], ["O", 0.674, 0.59, 0.8175], ["Mg", 0.2124, 0.7975, 0.9417], ["O", 0.5328, 0.4139, 0.8166], ["O", 0.8697, 0.8837, 0.4447], ["O", 0.8925, 0.2457, 0.6847], ["O", 0.7945, 0.3367, 0.4583], ["O", 0.3868, 0.8639, 0.7841], ["O", 0.9341, 0.8288, 0.8838], ["Nb", 0.4445, 0.0634, 0.589], ["O", 0.794, 0.1639, 0.7542], ["O", 0.3307, 0.0429, 0.7084], ["O", 0.3012, 0.4926, 0.9405], ["O", 0.9393, 0.2722, 0.6011], ["O", 0.1208, 0.475, 0.8843], ["O", 0.8653, 0.7757, 0.8146], ["O", 0.5382, 0.0704, 0.7373], ["O", 0.7566, 0.3106, 0.5388], ["Nb", 0.7601, 0.54, 0.9165], ["O", 0.4373, 0.7444, 0.5402], ["O", 0.0119, 0.453, 0.4754], ["O", 0.499, 0.4383, 0.6657], ["O", 0.2377, 0.4116, 0.7969], ["Mg", 0.9576, 0.2151, 0.7386], ["O", 0.5571, 0.8013, 0.9464], ["O", 0.8115, 0.0325, 0.5316], ["Nb", 0.9449, 0.9212, 0.9278], ["O", 0.7105, 0.5974, 0.9673], ["O", 0.1237, 0.8299, 0.5645], ["O", 0.1053, 0.5895, 0.5459], ["O", 0.2138, 0.1643, 0.8689], ["O", 0.3651, 0.2667, 0.7499], ["O", 0.0956, 0.9221, 0.948], ["O", 0.123, 0.1802, 0.7209], ["Nb", 0.3275, 0.7652, 0.6648], ["Mg", 0.8333, 0.535, 0.6079], ["O", 0.9967, 0.6446, 0.7355], ["Mg", 0.1933, 0.3279, 0.745], ["O", 0.0208, 0.3816, 0.7561], ["O", 0.0088, 0.3003, 0.8523], ["O", 0.5887, 0.4542, 0.9105], ["O", 0.1434, 0.1024, 0.637], ["O", 0.6657, 0.7555, 0.4733], ["Mg", 0.1576, 0.9743, 0.596], ["Mg", 0.5936, 0.3934, 0.5448], ["O", 0.1063, 0.9549, 0.8462], ["O", 0.7316, 0.3956, 0.629], ["O", 0.8932, 0.7691, 0.5264], ["O", 0.836, 0.3892, 0.9786], ["Mg", 0.4597, 0.737, 0.748], ["O", 0.9649, 0.079, 0.8988], ["O", 0.2673, 0.4363, 0.7053], ["Nb", 0.1705, 0.0493, 0.6901], ["Nb", 0.7472, 0.6598, 0.515], ["Nb", 0.2587, 0.9095, 0.8173], ["O", 0.0214, 0.2968, 0.9418], ["O", 0.6645, 0.6185, 0.6252], ["O", 0.4411, 0.714, 0.621]]}, "structure_after_r2scan": {"lattice_angstrom": [[11.336, 0.0, 0.0], [0.0, 11.336, 0.0], [0.0, 0.0, 33.475]], "sites_fractional": [["Ga", 0.985, 0.9804, 0.4277], ["Ga", 0.2631, 0.2587, 0.4171], ["Ga", 0.016, 0.5182, 0.4269], ["Ga", 0.2336, 0.7362, 0.4329], ["Ga", 0.5276, 0.0195, 0.4246], ["Ga", 0.7338, 0.2359, 0.4239], ["Ga", 0.4647, 0.4582, 0.4118], ["Ga", 0.7561, 0.7777, 0.4275], ["As", 0.1209, 0.3783, 0.3812], ["As", 0.3787, 0.1165, 0.3809], ["As", 0.1264, 0.8706, 0.3858], ["As", 0.3706, 0.6297, 0.3841], ["As", 0.6286, 0.3702, 0.379], ["As", 0.8789, 0.1246, 0.3842], ["As", 0.6259, 0.8779, 0.3808], ["As", 0.8697, 0.6274, 0.3869], ["Ga", 0.999, 0.2488, 0.3394], ["Ga", 0.2472, 0.9948, 0.34], ["Ga", 0.9986, 0.7485, 0.3416], ["Ga", 0.2487, 0.5006, 0.3389], ["Ga", 0.4972, 0.2454, 0.3378], ["Ga", 0.754, 0.0029, 0.3394], ["Ga", 0.5004, 0.7493, 0.3395], ["Ga", 0.7536, 0.5044, 0.3397], ["As", 0.125, 0.125, 0.2963], ["As", 0.375, 0.375, 0.2963], ["As", 0.125, 0.625, 0.2963], ["As", 0.375, 0.875, 0.2963], ["As", 0.625, 0.125, 0.2963], ["As", 0.875, 0.375, 0.2963], ["As", 0.625, 0.625, 0.2963], ["As", 0.875, 0.875, 0.2963], ["Ga", 0.0, 0.0, 0.254], ["Ga", 0.25, 0.25, 0.254], ["Ga", 0.0, 0.5, 0.254], ["Ga", 0.25, 0.75, 0.254], ["Ga", 0.5, 0.0, 0.254], ["Ga", 0.75, 0.25, 0.254], ["Ga", 0.5, 0.5, 0.254], ["Ga", 0.75, 0.75, 0.254], ["As", 0.125, 0.375, 0.2117], ["As", 0.375, 0.125, 0.2117], ["As", 0.125, 0.875, 0.2117], ["As", 0.375, 0.625, 0.2117], ["As", 0.625, 0.375, 0.2117], ["As", 0.875, 0.125, 0.2117], ["As", 0.625, 0.875, 0.2117], ["As", 0.875, 0.625, 0.2117], ["Ga", 0.0, 0.25, 0.1693], ["Ga", 0.25, 0.0, 0.1693], ["Ga", 0.0, 0.75, 0.1693], ["Ga", 0.25, 0.5, 0.1693], ["Ga", 0.5, 0.25, 0.1693], ["Ga", 0.75, 0.0, 0.1693], ["Ga", 0.5, 0.75, 0.1693], ["Ga", 0.75, 0.5, 0.1693], ["As", 0.125, 0.125, 0.127], ["As", 0.375, 0.375, 0.127], ["As", 0.125, 0.625, 0.127], ["As", 0.375, 0.875, 0.127], ["As", 0.625, 0.125, 0.127], ["As", 0.875, 0.375, 0.127], ["As", 0.625, 0.625, 0.127], ["As", 0.875, 0.875, 0.127], ["Ga", 0.994, 0.0058, 0.0832], ["Ga", 0.2436, 0.2559, 0.0823], ["Ga", 0.0069, 0.4949, 0.0845], ["Ga", 0.2506, 0.7477, 0.0829], ["Ga", 0.5028, 0.9969, 0.0849], ["Ga", 0.7546, 0.2468, 0.084], ["Ga", 0.4939, 0.5055, 0.0838], ["Ga", 0.7461, 0.7551, 0.0835], ["As", 0.1243, 0.3833, 0.034], ["As", 0.3738, 0.1233, 0.0438], ["As", 0.1069, 0.866, 0.0427], ["As", 0.3795, 0.6333, 0.0362], ["As", 0.6216, 0.3739, 0.0468], ["As", 0.8744, 0.1282, 0.0359], ["As", 0.6247, 0.8815, 0.038], ["As", 0.8792, 0.6231, 0.0462], ["Ga", 0.9599, 0.2907, 0.994], ["Ga", 0.2655, 0.9679, 0.0123], ["Ga", 0.006, 0.7169, 0.9971], ["Ga", 0.2372, 0.5326, 0.9914], ["Ga", 0.527, 0.2249, 0.0058], ["Ga", 0.7262, 0.0266, 0.9916], ["Ga", 0.4745, 0.7901, 0.992], ["Ga", 0.7583, 0.4899, 0.0084], ["O", 0.7071, 0.1704, 0.8478], ["O", 0.7811, 0.0587, 0.6095], ["O", 0.2825, 0.6978, 0.7178], ["Mg", 0.1554, 0.2044, 0.5974], ["O", 0.3357, 0.6916, 0.9148], ["O", 0.2409, 0.6014, 0.6469], ["Nb", 0.53, 0.6309, 0.5778], ["Nb", 0.0141, 0.7149, 0.8358], ["Mg", 0.4275, 0.3734, 0.7218], ["Mg", 0.5556, 0.9248, 0.8034], ["Mg", 0.5793, 0.0974, 0.5018], ["O", 0.1332, 0.6159, 0.4479], ["O", 0.5927, 0.323, 0.7403], ["O", 0.3092, 0.7774, 0.4784], ["O", 0.3187, 0.6103, 0.8343], ["Nb", 0.9322, 0.4673, 0.7205], ["O", 0.798, 0.4493, 0.7577], ["O", 0.4571, 0.0739, 0.8184], ["O", 0.2341, 0.3473, 0.6222], ["Mg", 0.485, 0.7985, 0.4879], ["O", 0.4957, 0.9503, 0.6323], ["O", 0.9579, 0.646, 0.6143], ["O", 0.0386, 0.0917, 0.5673], ["O", 0.9013, 0.7764, 0.9608], ["Mg", 0.1588, 0.5178, 0.4956], ["O", 0.2365, 0.02, 0.7955], ["Mg", 0.4657, 0.7954, 0.8963], ["O", 0.4935, 0.252, 0.5163], ["Nb", 0.0087, 0.6826, 0.5647], ["Nb", 0.3328, 0.2904, 0.5049], ["O", 0.8589, 0.5168, 0.5525], ["O", 0.7255, 0.6546, 0.8868], ["Mg", 0.9099, 0.9188, 0.5033], ["O", 0.6498, 0.0962, 0.6816], ["O", 0.3572, 0.4329, 0.8725], ["O", 0.4972, 0.9636, 0.4743], ["Nb", 0.879, 0.1601, 0.5643], ["O", 0.6194, 0.5507, 0.7176], ["O", 0.8148, 0.4816, 0.6778], ["O", 0.0318, 0.0179, 0.4783], ["O", 0.9728, 0.2632, 0.5244], ["O", 0.4351, 0.3226, 0.9747], ["Nb", 0.2495, 0.5699, 0.8898], ["O", 0.4874, 0.4632, 0.5797], ["O", 0.9892, 0.1017, 0.8005], ["Mg", 0.4118, 0.3516, 0.616], ["O", 0.6676, 0.7425, 0.5651], ["Mg", 0.0633, 0.4038, 0.8116], ["O", 0.4459, 0.5265, 0.7651], ["O", 0.2232, 0.2095, 0.4681], ["O", 0.3822, 0.3532, 0.441], ["Mg", 0.7075, 0.9303, 0.5737], ["O", 0.6147, 0.1288, 0.976], ["O", 0.304, 0.4437, 0.5113], ["Mg", 0.1028, 0.1462, 0.5089], ["O", 0.7963, 0.3727, 0.886], ["O", 0.3415, 0.9041, 0.8679], ["Nb", 0.9745, 0.3706, 0.8987], ["O", 0.7843, 0.9562, 0.9447], ["O", 0.0926, 0.8954, 0.7114], ["Nb", 0.1897, 0.4545, 0.6614], ["Nb", 0.6341, 0.4659, 0.7675], ["Mg", 0.2786, 0.8052, 0.5363], ["O", 0.5767, 0.8084, 0.8524], ["O", 0.1363, 0.7579, 0.7956], ["O", 0.335, 0.8727, 0.9759], ["O", 0.5687, 0.0167, 0.5539], ["O", 0.1407, 0.6573, 0.9727], ["O", 0.4629, 0.2292, 0.8943], ["Nb", 0.77, 0.1754, 0.6525], ["O", 0.2498, 0.8638, 0.6494], ["O", 0.6312, 0.1324, 0.4462], ["O", 0.2389, 0.2211, 0.5446], ["Mg", 0.3754, 0.0961, 0.8693], ["O", 0.9205, 0.528, 0.9174], ["O", 0.823, 0.5565, 0.4791], ["Mg", 0.7242, 0.7627, 0.9467], ["O", 0.0071, 0.5596, 0.8264], ["Nb", 0.4373, 0.3676, 0.9223], ["Nb", 0.6941, 0.7299, 0.8222], ["Nb", 0.0735, 0.0842, 0.8489], ["O", 0.4743, 0.7985, 0.6961], ["O", 0.4245, 0.1847, 0.6058], ["Mg", 0.5168, 0.9703, 0.6906], ["Mg", 0.1205, 0.7373, 0.7354], ["Nb", 0.8726, 0.3936, 0.5069], ["O", 0.1346, 0.6959, 0.8791], ["O", 0.6281, 0.5404, 0.529], ["O", 0.6107, 0.7643, 0.7764], ["Mg", 0.6534, 0.1574, 0.7373], ["O", 0.0314, 0.4311, 0.6717], ["O", 0.7314, 0.9413, 0.8164], ["Nb", 0.8098, 0.0799, 0.8222], ["O", 0.3077, 0.9567, 0.5676], ["Mg", 0.6257, 0.3091, 0.8651], ["Nb", 0.6386, 0.4693, 0.6664], ["Nb", 0.383, 0.0765, 0.7681], ["Nb", 0.3752, 0.4633, 0.8137], ["O", 0.6677, 0.5662, 0.8136], ["Mg", 0.2107, 0.794, 0.9389], ["O", 0.5294, 0.3845, 0.8175], ["O", 0.8672, 0.8775, 0.4476], ["O", 0.8699, 0.1953, 0.6943], ["O", 0.7888, 0.3286, 0.465], ["O", 0.3855, 0.8492, 0.7856], ["O", 0.9238, 0.801, 0.8812], ["Nb", 0.4433, 0.0318, 0.5899], ["O", 0.7911, 0.1458, 0.7707], ["O", 0.337, 0.0144, 0.7117], ["O", 0.2986, 0.4788, 0.9418], ["O", 0.8935, 0.2496, 0.6116], ["O", 0.1212, 0.4575, 0.8891], ["O", 0.8625, 0.7421, 0.8116], ["O", 0.5374, 0.0267, 0.7494], ["O", 0.76, 0.2876, 0.5435], ["Nb", 0.7552, 0.52, 0.9146], ["O", 0.4372, 0.7185, 0.5419], ["O", 0.0157, 0.4327, 0.4755], ["O", 0.4782, 0.4168, 0.6671], ["O", 0.2361, 0.3885, 0.7974], ["Mg", 0.9547, 0.1758, 0.746], ["O", 0.5561, 0.7903, 0.9457], ["O", 0.8122, 0.0226, 0.536], ["Nb", 0.935, 0.9071, 0.9216], ["O", 0.7113, 0.5864, 0.9654], ["O", 0.1174, 0.81, 0.5654], ["O", 0.1074, 0.5725, 0.5459], ["O", 0.2103, 0.1417, 0.8694], ["O", 0.361, 0.2312, 0.7532], ["O", 0.0866, 0.9209, 0.9389], ["O", 0.1229, 0.1453, 0.7231], ["Nb", 0.3433, 0.7427, 0.667], ["Mg", 0.8462, 0.5148, 0.615], ["O", 0.0028, 0.6045, 0.7308], ["Mg", 0.1912, 0.2933, 0.7463], ["O", 0.0191, 0.3505, 0.7542], ["O", 0.0072, 0.2857, 0.8511], ["O", 0.5851, 0.4329, 0.9109], ["O", 0.1577, 0.0757, 0.6392], ["O", 0.6644, 0.7417, 0.4752], ["Mg", 0.1585, 0.9463, 0.5992], ["Mg", 0.5991, 0.3704, 0.5439], ["O", 0.1032, 0.9203, 0.847], ["O", 0.6814, 0.3173, 0.6439], ["O", 0.8892, 0.7572, 0.5298], ["O", 0.8364, 0.3821, 0.9785], ["Mg", 0.4506, 0.7183, 0.7489], ["O", 0.9294, 0.0527, 0.878], ["O", 0.2602, 0.4041, 0.708], ["Nb", 0.1785, 0.0178, 0.6924], ["Nb", 0.7469, 0.649, 0.5159], ["Nb", 0.2578, 0.8682, 0.8208], ["O", 0.011, 0.2716, 0.9403], ["O", 0.6687, 0.5602, 0.622], ["O", 0.452, 0.6794, 0.6235]]}, "definitions": "The barrier for holes is the channel's valence edge less the insulator's, and that for electrons is the insulator's conduction edge less the channel's. By our own rule, the glass's valence edge passes over one filled level for every 20 anions, which in oxides usually puts it 0.2 to 0.7 eV under the highest, and with nitrogen can put it further. Its conduction edge passes over up to as many empty levels that are spread over fewer than ten atoms.", "run_times": ["r²SCAN and HSE06 on the channel's crystal in our DFT code (8 atoms): 46 s on 16 vCPUs (Intel Xeon).", "melt, quench and vibrations of the glass with PET-MAD, 6 runs (110 atoms): 2,274 to 3,875 s each on 4 vCPUs (AMD EPYC).", "r²SCAN relaxation of the glass in our DFT code, 6 runs (110 atoms): 249 to 923 s each on 16 vCPUs (AMD EPYC, Intel Xeon).", "levels of the glass in our DFT code, once with HSE06 and twice with dielectric-dependent PBE0, 6 runs (110 atoms): 264 to 522 s each on 16 vCPUs (AMD EPYC, Intel Xeon).", "melt and quench of the insulator on the channel with PET-MAD, 10 runs (243 atoms): 512 to 2,111 s each on 16 vCPUs (AMD EPYC, Intel Xeon).", "r²SCAN relaxation of the stack in our DFT code, 10 runs (243 atoms): 251 to 1,042 s each on 16 vCPUs (AMD EPYC, Intel Xeon)."]}